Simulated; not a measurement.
{"material": "amorphous SiO₂/largely crystalline HfO₂ with an oxide layer of Te, at 10.9×10¹⁴ cations/cm²", "family": "thinner and thicker dipole layers between amorphous silica and largely crystalline hafnia", "design": {"dopant": "Te", "codopant": null, "share": 50, "cations": 12}, "added_cations_1e14_per_cm2": {"Te": 10.88}, "method": "Learned potentials made this structure. NEP89 quenched the two films, and PET-MAD relaxed them, and then, with every mass set to 25 u, melted the middle of the stack at 5000 K, held it at 3200 K for 4.5 ps, cooled it to 1400 K in 9 ps and then to 100 K, and relaxed it. r²SCAN at 500 eV (PAW, Γ point, dipole correction) then relaxed it for up to 12 steps, towards 0.12 eV/Å. Atoms tagged 0 stayed where the potentials put them, and those tagged 2 moved as one body. The undoped stacks' and crystalline oxides' values were calculated beforehand in the DFT code, with the same PAW files. A threshold shift is the vacuum step of a blank, which is the same stack with a layer of HfO₂, less this stack's. The blank's layer has as many cations as this one. What HSE06 adds to the blank is taken from a blank with eight. No cell was tested for whether bonds still join the silica to the hafnia.", "check_against_measurements": "At this dose the method failed its check. With La, Al and Y, mean shifts from the blank were 0.37 V off, where predicting no shift gives 0.29, though the three came out in the measured order. From the stack with no layer, which wasn't the check's zero, they were 0.20 V off. The measured values were interpolated or scaled from other doses, and the other elements and quantities are unchecked at this one. No measured shift was compared for Te.", "limits": "There is no silicon channel, gate metal or fixed charge, and the layer was put at the interface by hand. The potentials have no explicit long-range electrostatics. PET-MAD's energies favour large dipoles more than r²SCAN's do, so it probably exaggerates differences between layers. The slab's free faces can set its gap. The melt's height is fixed by an assumed volume for each oxide, which the added thickness mostly repeats.", "note": "This is one small glass. Its step scatters from glass to glass by 0.6 to 1.2 V, depending on the layer, so only the mean of many is a prediction. A state's shares are as the DFT code divides it among the atoms, and another division would give other shares.", "zero_of_the_shifts": "The blank only adds HfO₂ to HfO₂, which should shift nothing, yet its vacuum step lies 0.41 ± 0.05 V from that of the stack with no layer, for an unknown cause. So the zero of these shifts is unsure by about that much, and those from the blank were mostly more negative than the measured ones.", "threshold_shift_of_all_cells_V": {"mean": -0.941, "standard_error": 0.08, "cells": 128, "mean_from_the_stack_with_no_layer": -0.531}, "r2SCAN": {"vacuum_step_hafnia_less_silica_eV": -0.646, "slab_gap_eV": 3.389, "highest_filled_state_shares": {"Si": 0.0, "O": 0.73, "Hf": 0.03, "Te": 0.23}, "lowest_empty_state_shares": {"Si": 0.02, "O": 0.44, "Hf": 0.01, "Te": 0.53}, "threshold_shift_V": -0.807, "largest_force_left_eV_per_angstrom": 0.061, "dopants": {"Te": {"effective_coordination_number": 3.41, "oxygen_bond_angstrom": 1.937, "share_of_its_oxygens_on_Si": 0.32, "share_of_its_oxygens_on_Hf": 0.43}}, "Si_O_Si_bridges": 40, "oxygens_on_one_Si": 16, "O_O_bonds": 0}, "structure_from_the_learned_potentials": {"cell_angstrom": [10.5, 10.5, 32.0], "elements": "Si O Si O O O O O O Si O O Si O O O Si O O O Si O O O Si O O O O O Si O Si Si Si Si Si Si O O O O O Si Si O O O Si O O Si O Si Si O O Si O Si O O O O Si O O O O O Si O O O O Hf O O O O Hf O O Hf O Hf Hf O O O O O Hf O Hf O Hf O Hf Hf Hf O Hf O Hf O Hf O Hf O O Hf O O Hf O Hf O O O O O O Hf Hf Hf Hf O O O O Hf O O O O O O O O O Hf O O O Te O O Te O O O O Te O O O Te O Te Te Te O O O O Te O Te O O O O Te O Te O Te O O", "tags": "110101100111101110000000111110101111000111001001001010011001101110010001122221121222121211112112111212122211222112112211121112211222222211112212111111111111111111111111111111111111", "positions_angstrom": [[7.499, 4.068, 9.652], [7.798, 9.817, 12.807], [9.562, 9.841, 6.593], [0.607, 5.819, 10.954], [8.583, 8.67, 5.985], [8.834, 3.804, 10.557], [0.144, 3.685, 12.607], [3.155, 3.699, 8.148], [9.185, 4.072, 5.888], [3.8, 5.483, 11.635], [1.948, 0.093, 9.962], [9.276, 8.063, 14.112], [7.74, 7.29, 9.633], [2.905, 9.26, 7.881], [3.825, 8.809, 10.295], [6.317, 3.092, 10.228], [2.494, 9.178, 9.436], [1.441, 1.63, 7.584], [7.373, 2.01, 6.068], [2.531, 6.176, 7.598], [7.741, 3.559, 6.519], [5.068, 5.57, 7.878], [2.299, 7.861, 5.657], [6.284, 1.317, 8.339], [2.58, 1.464, 10.576], [1.65, 2.678, 9.909], [9.346, 7.381, 9.817], [5.598, 6.418, 14.387], [7.071, 8.218, 10.789], [8.574, 0.166, 7.61], [8.193, 9.293, 14.3], [7.752, 3.458, 8.175], [3.936, 8.562, 11.892], [5.778, 1.581, 9.857], [6.226, 7.272, 15.628], [6.702, 9.557, 11.642], [7.122, 0.737, 7.083], [2.515, 6.272, 5.98], [0.587, 4.054, 7.603], [0.24, 8.261, 11.938], [4.166, 1.551, 10.099], [3.626, 5.519, 10.022], [2.121, 0.061, 5.68], [1.067, 1.28, 6.015], [8.854, 0.314, 19.408], [4.037, 5.784, 5.503], [10.129, 0.573, 5.68], [1.393, 8.009, 9.642], [3.575, 5.255, 8.432], [0.416, 9.106, 7.105], [8.007, 2.739, 13.09], [7.108, 8.424, 6.684], [8.801, 0.079, 15.102], [5.492, 5.781, 6.317], [1.964, 9.177, 6.554], [6.947, 8.63, 15.064], [5.318, 9.196, 12.406], [1.657, 3.068, 8.32], [7.347, 8.009, 8.243], [0.981, 5.032, 12.328], [7.292, 5.702, 9.695], [6.373, 9.893, 6.524], [3.688, 7.006, 12.186], [5.189, 4.823, 12.115], [0.263, 7.353, 10.567], [0.985, 2.749, 5.306], [1.237, 5.369, 5.432], [6.515, 0.427, 10.78], [6.233, 7.219, 6.051], [6.572, 4.59, 5.991], [0.334, 4.105, 6.003], [1.426, 2.133, 18.183], [10.122, 0.36, 20.455], [2.338, 8.209, 24.874], [0.575, 3.276, 26.689], [4.087, 7.095, 25.161], [5.832, 5.689, 24.675], [0.775, 9.615, 22.767], [4.043, 1.662, 23.017], [7.591, 0.469, 26.626], [5.662, 0.295, 22.605], [4.083, 3.28, 26.687], [0.581, 0.467, 26.632], [4.08, 1.844, 25.162], [9.355, 2.53, 21.951], [0.587, 7.093, 25.167], [9.131, 5.433, 22.482], [7.579, 3.278, 26.685], [7.505, 4.26, 22.832], [0.617, 6.036, 13.573], [5.113, 7.677, 16.695], [2.824, 9.898, 20.675], [9.329, 4.428, 26.262], [8.856, 4.312, 20.436], [5.803, 5.491, 22.536], [2.325, 0.432, 24.677], [9.584, 0.564, 22.521], [8.9, 9.063, 22.074], [7.42, 2.796, 21.271], [2.329, 4.427, 26.262], [2.382, 0.435, 22.496], [5.831, 2.96, 24.867], [2.653, 0.746, 19.128], [4.079, 5.719, 26.628], [0.577, 1.842, 25.16], [4.093, 8.528, 26.689], [7.512, 7.96, 20.787], [0.645, 4.57, 21.896], [5.832, 4.429, 26.256], [7.586, 8.528, 26.687], [5.837, 8.212, 24.866], [3.52, 8.808, 17.136], [0.754, 1.564, 23.109], [9.33, 5.688, 24.682], [2.43, 5.628, 22.47], [7.388, 6.267, 16.224], [9.34, 9.68, 26.258], [9.34, 8.21, 24.874], [5.878, 4.166, 20.908], [0.704, 4.583, 18.99], [9.258, 6.775, 20.966], [0.592, 8.525, 26.694], [9.836, 6.474, 17.341], [4.145, 3.0, 21.221], [4.05, 8.278, 21.34], [7.582, 1.844, 25.156], [5.84, 9.677, 26.257], [7.512, 6.8, 22.876], [3.97, 9.602, 22.896], [5.834, 0.436, 24.675], [7.578, 5.721, 26.634], [7.587, 7.095, 25.162], [4.083, 0.469, 26.631], [2.328, 2.956, 24.877], [9.335, 0.435, 24.671], [2.323, 5.684, 24.679], [9.25, 0.622, 17.84], [2.244, 7.298, 21.418], [4.013, 4.316, 22.81], [6.022, 9.28, 21.366], [0.581, 5.717, 26.639], [2.338, 9.678, 26.263], [7.536, 1.234, 22.906], [9.329, 2.962, 24.869], [3.07, 5.209, 17.847], [4.392, 5.819, 19.13], [5.612, 6.842, 20.962], [1.904, 7.448, 16.87], [5.034, 2.597, 17.355], [2.553, 4.681, 12.29], [5.844, 4.212, 17.745], [4.085, 2.449, 19.074], [0.34, 6.872, 23.008], [0.64, 7.968, 13.781], [4.113, 10.444, 18.074], [3.218, 9.588, 15.353], [1.578, 9.823, 17.957], [8.19, 5.605, 17.84], [2.388, 1.474, 12.158], [0.06, 3.33, 20.464], [0.182, 8.226, 21.544], [9.327, 2.489, 11.894], [2.436, 1.898, 20.951], [4.132, 6.869, 23.016], [10.105, 8.885, 16.517], [3.343, 2.953, 16.519], [1.721, 3.882, 17.419], [7.378, 6.796, 18.989], [6.355, 4.717, 13.694], [2.758, 9.324, 12.716], [0.876, 10.46, 14.15], [8.194, 9.34, 19.478], [7.928, 1.586, 19.752], [10.311, 0.288, 16.315], [3.742, 7.667, 19.175], [0.515, 7.97, 17.983], [5.488, 3.51, 14.698], [2.719, 0.368, 13.922], [3.288, 4.97, 20.537], [5.662, 1.654, 21.152]]}, "structure_after_r2SCAN": {"cell_angstrom": [10.5, 10.5, 32.0], "elements": "Si O Si O O O O O O Si O O Si O O O Si O O O Si O O O Si O O O O O Si O Si Si Si Si Si Si O O O O O Si Si O O O Si O O Si O Si Si O O Si O Si O O O O Si O O O O O Si O O O O Hf O O O O Hf O O Hf O Hf Hf O O O O O Hf O Hf O Hf O Hf Hf Hf O Hf O Hf O Hf O Hf O O Hf O O Hf O Hf O O O O O O Hf Hf Hf Hf O O O O Hf O O O O O O O O O Hf O O O Te O O Te O O O O Te O O O Te O Te Te Te O O O O Te O Te O O O O Te O Te O Te O O", "tags": "110101100111101110000000111110101111000111001001001010011001101110010001122221121222121211112112111212122211222112112211121112211222222211112212111111111111111111111111111111111111", "positions_angstrom": [[7.503, 4.08, 9.654], [7.775, 9.952, 12.779], [9.562, 9.841, 6.593], [0.543, 5.88, 10.987], [8.583, 8.67, 5.985], [8.84, 3.77, 10.538], [0.037, 3.798, 12.698], [3.155, 3.699, 8.148], [9.185, 4.072, 5.888], [3.706, 5.538, 11.651], [1.943, 0.12, 9.944], [9.217, 8.263, 14.145], [7.76, 7.309, 9.633], [2.905, 9.26, 7.881], [3.863, 8.868, 10.263], [6.296, 3.122, 10.211], [2.506, 9.203, 9.44], [1.441, 1.63, 7.584], [7.373, 2.01, 6.068], [2.531, 6.176, 7.598], [7.741, 3.559, 6.519], [5.068, 5.57, 7.878], [2.299, 7.861, 5.657], [6.284, 1.317, 8.339], [2.57, 1.502, 10.532], [1.619, 2.704, 9.898], [9.367, 7.416, 9.737], [5.399, 6.67, 14.334], [7.13, 8.256, 10.792], [8.574, 0.166, 7.61], [8.125, 9.5, 14.312], [7.752, 3.458, 8.175], [3.927, 8.622, 11.868], [5.759, 1.61, 9.844], [6.016, 7.552, 15.571], [6.702, 9.591, 11.63], [7.122, 0.737, 7.083], [2.515, 6.272, 5.98], [0.587, 4.054, 7.603], [0.133, 8.354, 11.9], [4.146, 1.59, 10.039], [3.596, 5.506, 10.026], [2.121, 0.061, 5.68], [1.067, 1.28, 6.015], [8.598, 0.708, 19.285], [4.037, 5.784, 5.503], [10.129, 0.573, 5.68], [1.422, 8.028, 9.673], [3.575, 5.255, 8.432], [0.416, 9.106, 7.105], [7.851, 2.993, 13.086], [7.108, 8.424, 6.684], [8.693, 0.297, 15.087], [5.492, 5.781, 6.317], [1.964, 9.177, 6.554], [6.826, 8.849, 15.014], [5.34, 9.164, 12.392], [1.657, 3.068, 8.32], [7.347, 8.009, 8.243], [0.887, 5.144, 12.398], [7.315, 5.719, 9.709], [6.373, 9.893, 6.524], [3.58, 7.08, 12.132], [5.101, 4.91, 12.176], [0.24, 7.411, 10.566], [0.985, 2.749, 5.306], [1.237, 5.369, 5.432], [6.465, 0.448, 10.762], [6.233, 7.219, 6.051], [6.572, 4.59, 5.991], [0.334, 4.105, 6.003], [1.186, 2.511, 17.969], [9.851, 0.767, 20.339], [2.061, 8.625, 24.729], [0.298, 3.692, 26.544], [3.81, 7.511, 25.016], [5.555, 6.105, 24.53], [0.493, 10.026, 22.643], [3.765, 2.075, 22.867], [7.314, 0.885, 26.481], [5.393, 0.707, 22.463], [3.806, 3.696, 26.542], [0.304, 0.883, 26.487], [3.803, 2.26, 25.017], [9.09, 2.956, 21.795], [0.31, 7.509, 25.022], [8.86, 5.855, 22.358], [7.301, 3.694, 26.54], [7.243, 4.681, 22.676], [0.509, 6.189, 13.589], [4.878, 7.994, 16.604], [2.542, 10.3, 20.535], [9.052, 4.844, 26.117], [8.602, 4.713, 20.243], [5.528, 5.894, 22.401], [2.048, 0.848, 24.532], [9.305, 0.989, 22.379], [8.628, 9.475, 21.936], [7.15, 3.201, 21.117], [2.052, 4.843, 26.117], [2.102, 0.851, 22.354], [5.553, 3.376, 24.722], [2.371, 1.135, 18.975], [3.802, 6.135, 26.483], [0.3, 2.258, 25.015], [3.816, 8.944, 26.544], [7.238, 8.362, 20.644], [0.38, 4.982, 21.729], [5.555, 4.845, 26.111], [7.309, 8.944, 26.542], [5.56, 8.628, 24.72], [3.244, 9.056, 17.081], [0.482, 1.986, 22.957], [9.053, 6.104, 24.536], [2.161, 6.04, 22.338], [7.118, 6.5, 16.191], [9.063, 10.096, 26.113], [9.063, 8.626, 24.728], [5.604, 4.57, 20.773], [0.558, 4.962, 18.865], [8.991, 7.189, 20.84], [0.314, 8.941, 26.549], [9.534, 6.667, 17.309], [3.873, 3.396, 21.077], [3.78, 8.688, 21.219], [7.305, 2.26, 25.011], [5.562, 10.093, 26.112], [7.238, 7.219, 22.731], [3.697, 10.017, 22.753], [5.557, 0.852, 24.53], [7.301, 6.137, 26.489], [7.309, 7.511, 25.016], [3.806, 0.885, 26.485], [2.051, 3.372, 24.732], [9.058, 0.851, 24.526], [2.046, 6.1, 24.534], [9.043, 1.096, 17.74], [1.976, 7.72, 21.31], [3.734, 4.721, 22.67], [5.764, 9.686, 21.238], [0.304, 6.133, 26.494], [2.061, 10.094, 26.117], [7.262, 1.658, 22.758], [9.052, 3.378, 24.724], [2.879, 5.56, 17.714], [4.149, 6.191, 19.012], [5.332, 7.245, 20.825], [1.564, 7.749, 16.811], [4.805, 2.949, 17.194], [2.458, 4.766, 12.335], [5.643, 4.509, 17.708], [3.824, 2.797, 18.901], [0.064, 7.289, 22.868], [0.555, 8.152, 13.745], [3.777, 10.754, 17.912], [2.918, 9.678, 15.259], [1.172, 10.217, 17.863], [7.858, 5.826, 17.818], [2.41, 1.585, 12.107], [-0.191, 3.751, 20.31], [-0.092, 8.65, 21.418], [9.226, 2.587, 12.012], [2.158, 2.311, 20.794], [3.863, 7.276, 22.877], [9.697, 9.135, 16.66], [3.126, 3.356, 16.369], [1.512, 4.266, 17.246], [7.119, 7.12, 18.889], [6.237, 4.987, 13.76], [2.771, 9.456, 12.628], [0.714, 10.514, 13.87], [7.95, 9.725, 19.326], [7.639, 1.953, 19.63], [10.195, 0.477, 16.405], [3.444, 8.009, 19.058], [0.166, 8.106, 17.962], [5.418, 3.8, 14.828], [2.54, 0.471, 13.832], [3.043, 5.377, 20.396], [5.388, 2.056, 21.009]]}, "run_times": ["melt and quench of 2 cells with the learned potential PET-MAD, 64 runs (180 atoms): 2,871 to 10,060 s each on 4 vCPUs (AMD EPYC, Intel Xeon).", "r²SCAN relaxation, 128 runs (180 atoms): 181 to 1,734 s each on 16 vCPUs (AMD EPYC, Intel Xeon).", "HSE06 single point, 4 runs (180 atoms): 1,315 to 2,470 s each on 16 vCPUs (Intel Xeon)."]}